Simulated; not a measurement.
{"formula": "LiMnVO4", "space_group": "Cmcm", "property": "magnetic ordering temperature, exchange couplings and magnons", "method": {"name": "r²SCAN+U (U = 1.7 eV on Mn and 1 eV on V) fit to collinear orders' energies, with a classical Monte Carlo", "program": "The DFT code and UppASD 6.0.2", "known_error": "On oxides and fluorides with a U it was mostly too low, and came within a quarter of the measured ordering temperature for 7 of 9 in our first test but only 1 of 11 in a second, where it gave 0.1 to 2 times the measured one, and it was far too high for a ferromagnetic iodide."}, "notes": ["The couplings are from the energies of collinear orders, with the relaxed crystal held. 15 runs were made, in cells of up to 28 atoms. The k-meshes have 30 to 60 points.", "The magnons are from linear spin-wave theory without anisotropy.", "The Curie–Weiss temperature is much rougher than an ordering temperature, and can have the wrong sign where couplings compete.", "A coupling's neighbours are the number of such pairs that an atom of its first site has, on average.", "With the same couplings, quantum spins S would have mean-field and Curie–Weiss temperatures (S + 1)/S times as large as these classical ones.", "With a U the couplings and magnons may still be too strong. Classical spins order too low, which can hide that in the temperature.", "The remaining notes are on the crystal's structure and ground state.", "In our tests on oxides of divalent Mn or Ni, the gap in r²SCAN with a U was mostly too narrow, by up to 1.8 eV.", "r²SCAN+U can choose the wrong magnetic order, or give one to a crystal that really has none."], "structure": {"cell": {"a": 5.781, "b": 8.685, "c": 6.302}, "sites": [["Li", "4c", 0, 0.3383, 0.25], ["Mn", "4a", 0, 0, 0], ["V", "4c", 0, 0.6442, 0.25], ["O", "8f", 0, 0.2445, 0.5296], ["O", "8g", 0.2372, 0.5195, 0.25]], "relaxed_in": "r²SCAN+U (U = 1.7 eV on Mn and 1 eV on V)", "starting_structure": "a measured one from the Crystallography Open Database"}, "values": {"neel_temperature_K": 25, "mean_field_temperature_K": 48, "curie_weiss_temperature_K": -30, "model_keeps_the_order": true, "magnon_bandwidth_meV": 5.1, "fastest_magnon_speed_km_per_s": 2.0, "slowest_magnon_speed_km_per_s": 0.81, "mean_spins_with_what_they_induce_μB": {"Mn": 5.0}, "chief_couplings": [{"pair": "Mn–Mn", "distance_Å": 3.15, "neighbours": 2, "spins": "opposed", "J_meV": -4.97}, {"pair": "Mn–Mn", "distance_Å": 5.22, "neighbours": 4, "spins": "opposed", "J_meV": -0.21}, {"pair": "Mn–Mn", "distance_Å": 5.78, "neighbours": 2, "spins": "parallel", "J_meV": 0.28}, {"pair": "Mn–Mn", "distance_Å": 6.09, "neighbours": 8, "spins": "parallel", "J_meV": 0.24}, {"pair": "Mn–Mn", "distance_Å": 6.3, "neighbours": 2, "spins": "parallel", "J_meV": -0.1}, {"pair": "Mn–Mn", "distance_Å": 6.58, "neighbours": 4, "spins": "opposed", "J_meV": 0.18}]}, "ground_state": {"method": "r²SCAN+U", "program": "dft", "energy_above_hull_meV_per_atom": 0, "magnetic_order": "antiferromagnetic"}, "notes_on_the_results": {"notes": ["They are fitted to E = −Σ J e·e over pairs of unit vectors, so a positive J favours parallel spins. There are 6 couplings, out to 6.6 Å, which take in those of longer bonds. The fit misses the energies by 0.04 meV per spin, where those energies span 12 meV per spin.", "All of one atom's couplings add up to: Mn +12.3 meV. In such a sum each counts as positive where it favours this order. In the model, parallel spins lie 10 meV per spin above this order, with the structure held.", "In the model this order is stable against every small turn, so no spiral, canting or other order lies lower."]}, "run_times": {"this_property": ["r²SCAN+U single point, 9 runs (spin-polarised): from 14 s (14 atoms, 60 k-points) to 40 s (28 atoms, 32 k-points) on 4 vCPUs (AMD EPYC), summing to 4.1 min.", "r²SCAN+U single point, 6 runs (28 atoms, spin-polarised): from 9 s (30 k-points) to 19 s (36 k-points) on 16 vCPUs (AMD EPYC), summing to 67 s.", "UppASD, classical Heisenberg Monte Carlo temperature scan with the model's ground state and spin waves (4 spins and 44 couplings per cell, supercells of some thousands of spins): 20 s on 16 vCPUs (AMD EPYC).", "Together these used 39 vCPU-minutes."]}}